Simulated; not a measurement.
{"formula": "C14H14O7Zn", "space_group": "P2_1", "property": "Bader charges", "method": {"name": "r²SCAN+rVV10, with Bader's analysis of the density", "program": "our DFT code", "known_error": "In our tests on over 100 crystals, our DFT code's and VASP's mean charges of an element differed by 0.01 e in the median, and by about 0.3 e at most, in perchlorates, where our DFT code's match a calculation with all the electrons."}, "notes": ["Sites are numbered by element in the order of the structure's list, and are given only where an element's atoms differ by 0.05 e or more.", "A Bader charge is not an oxidation state: in a salt it's usually smaller, and in an alloy it also counts how the atoms share the space.", "Our own script averages the atoms' charges, and gives any maximum of the density on a bond between two like atoms of a non-metal or metalloid to those atoms.", "The remaining notes are on the crystal's structure and ground state.", "The gap in r²SCAN+rVV10 is typically 20 to 30% too narrow, by our tests."], "values": {"mean_charges_e": {"Zn": 1.41, "H": 0.23, "C": 0.29, "O": -1.25}, "charges_of_unlike_sites_e": {"H1": 0.64, "H2": 0.06, "H3": 0.09, "H4": 0.65, "H5": 0.07, "H6": 0.08, "H7": 0.04, "H8": 0.03, "H9": 0.66, "H10": 0.06, "H11": 0.06, "H12": 0.63, "H13": 0.1, "H14": 0.09, "C1": -0.02, "C2": -0.03, "C3": -0.03, "C4": 1.68, "C5": -0.01, "C6": -0.03, "C7": 1.71, "C8": 0.46, "C9": -0.02, "C10": 0.47, "C11": -0.04, "C12": -0.01, "C13": 0.0, "C14": -0.04, "O1": -1.26, "O2": -1.24, "O3": -1.25, "O4": -1.28, "O5": -1.28, "O6": -1.17, "O7": -1.26}, "mean_basin_volumes_Å3": {"Zn": 9.9, "H": 5.0, "C": 9.3, "O": 16.2}}, "structure": {"cell": {"a": 5.956, "b": 7.099, "c": 15.706, "beta": 96.25}, "sites": [["Zn", "2a", 0.2161, -0.0194, 0.3415], ["H", "2a", -0.0267, 0.8518, 0.4564], ["H", "2a", 0.0275, 0.9156, 0.762], ["H", "2a", 0.1367, 0.9737, 0.066], ["H", "2a", 0.1394, 0.6827, 0.4442], ["H", "2a", 0.1768, 0.9887, 0.9117], ["H", "2a", 0.3163, 0.5355, 0.3229], ["H", "2a", 0.2895, 0.7927, 0.5991], ["H", "2a", 0.276, 0.9905, 0.6677], ["H", "2a", 0.3689, 0.4201, 0.6788], ["H", "2a", 0.345, 0.0242, 0.5624], ["H", "2a", 0.3575, 0.7265, 0.0019], ["H", "2a", 0.3873, 0.4114, 0.5798], ["H", "2a", 0.4091, 0.7153, 0.8446], ["H", "2a", 0.495, 0.3067, 0.8496], ["C", "2a", 0.0088, 0.9304, 0.8971], ["C", "2a", 0.0347, 0.423, 0.9488], ["C", "2a", 0.0741, 0.3917, 0.1858], ["C", "2a", 0.0673, 0.4308, 0.7941], ["C", "2a", 0.1212, 0.3925, 0.0347], ["C", "2a", 0.1661, 0.3919, 0.8832], ["C", "2a", 0.2517, 0.3446, 0.4224], ["C", "2a", 0.2919, 0.3135, 0.2029], ["C", "2a", 0.3437, 0.3171, 0.0531], ["C", "2a", 0.3872, 0.4035, 0.3501], ["C", "2a", 0.3907, 0.3266, 0.9015], ["C", "2a", 0.3648, 0.9292, 0.6172], ["C", "2a", 0.4257, 0.2777, 0.139], ["C", "2a", 0.4741, 0.2847, 0.9843], ["O", "2a", 0.0677, 0.7944, 0.4161], ["O", "2a", 0.1449, 0.9027, 0.2233], ["O", "2a", 0.1687, 0.1819, 0.4235], ["O", "2a", 0.1862, 0.4943, 0.7396], ["O", "2a", 0.2314, 0.4639, 0.4808], ["O", "2a", 0.3697, 0.2593, 0.2854], ["O", "2a", 0.4696, 0.3814, 0.6354]], "relaxed_in": "r²SCAN+rVV10", "starting_structure": "a measured one from the Crystallography Open Database"}, "ground_state": {"method": "r²SCAN+rVV10", "program": "our DFT code", "energy_above_hull_meV_per_atom": 150, "magnetic_order": "none"}, "notes_on_the_results": {"notes": ["The remaining notes are on the crystal's structure and ground state.", "Its volume ends 6% smaller than in the measured structure from which it began. The calculation leaves out thermal and zero-point expansion."]}, "run_times": {"this_property": ["Our DFT code, r²SCAN+rVV10 single point with Bader charges (72 atoms, 60 k-points): 63 s on 16 vCPUs (AMD EPYC)."]}}